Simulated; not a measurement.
{"formula": "C10H8N2O2", "space_group": "Pc", "property": "refractive index and optical absorption", "method": {"name": "r²SCAN+rVV10 by independent particles, moved to HSE06's gap, without excitons, local fields, phonons or spin–orbit coupling", "program": "dft", "known_error": "In our tests on three crystals of molecules or rare-gas atoms the refractive index was 6 to 9% too high, partly because their relaxed cells are denser than the measured ones."}, "notes": ["Local fields, which are strong in a molecule or a molecular ion, would lower the index most along its bonds, and can halve the birefringence, though they hardly changed a carbonate's.", "The onsets rest on HSE06's gap, which is too narrow in such crystals, and leave out excitons, which lower a real edge and so take back much of that error, or reverse it. In our two tests, that gap lay 0.3 and 0.4 eV above the measured edge of absorption.", "Coordinates of k are in the reciprocal axes of the conventional cell.", "The remaining notes are on the crystal's structure and ground state.", "In a crystal of molecules, the gap in r²SCAN+rVV10 was typically 35 to 45% narrower than by G₀W₀ in our tests."], "values": {"refractive_index_at_long_wavelengths": 1.85, "electronic_permittivity": 3.41, "refractive_index_at_589_nm": 1.91, "refractive_index_at_589_nm_by_polarisation": {"at 29° from a": 1.56, "along b": 1.95, "at 17° from c": 2.16}, "birefringence_at_long_wavelengths": 0.516, "birefringence_at_589_nm": 0.599, "abbe_number": 17, "onset_of_direct_absorption_at_1_per_μm_eV": 4.08, "onset_above_band_gap_eV": 0.01, "onset_of_direct_absorption_at_10_per_μm_eV": 4.15, "direct_absorption_at_589_nm_per_μm": 0, "efficiency_of_an_ideal_solar_cell_0.5_μm_thick_by_direct_absorption_percent": 0.0}, "structure": {"cell": {"a": 3.896, "b": 6.602, "c": 15.661, "beta": 101.76}, "sites": [["C", "2a", 0, 0.0482, 0], ["C", "2a", 0.0077, 0.0429, 0.4201], ["C", "2a", 0.1304, 0.0681, 0.8497], ["C", "2a", 0.4437, 0.4021, 0.1919], ["C", "2a", 0.5456, 0.2777, 0.6857], ["C", "2a", 0.5745, 0.432, 0.1185], ["C", "2a", 0.7712, 0.2578, 0.5498], ["C", "2a", 0.7802, 0.3514, 0.4704], ["C", "2a", 0.8873, 0.0584, 0.5652], ["C", "2a", 0.9013, 0.2441, 0.4065], ["H", "2a", 0.0876, 0.2033, 0.0111], ["H", "2a", 0.2936, 0.3268, 0.8154], ["H", "2a", 0.3613, 0.2633, 0.2181], ["H", "2a", 0.5584, 0.1181, 0.6996], ["H", "2a", 0.631, 0.3284, 0.0702], ["H", "2a", 0.6858, 0.5047, 0.4571], ["H", "2a", 0.8963, 0.0111, 0.1282], ["H", "2a", 0.9105, 0.3156, 0.3447], ["O", "2a", 0.1455, 0.012, 0.28], ["O", "2a", 0.2179, 0.2588, 0.8684], ["N", "2a", 0.4261, 0.4147, 0.7331], ["N", "2a", 0.6412, 0.3627, 0.615]], "relaxed_in": "r²SCAN+rVV10", "starting_structure": "a measured one from the Crystallography Open Database"}, "ground_state": {"method": "r²SCAN+rVV10", "program": "dft", "energy_above_hull_meV_per_atom": 205, "magnetic_order": "none"}, "notes_on_the_results": {"notes": ["Every transition is moved up by 0.78 eV, which makes the least direct gap 4.07 eV, as in HSE06. That is also its band gap.", "The transition across r²SCAN+rVV10's least direct gap, at the zone-boundary point k = (0, 0.5, 0), is weak: its Kane energy 2|p|²/m is 0.42 eV, as a mean over polarisations. That is summed over the 2 transitions within about 0.03 eV of the lowest. The first transition at that point whose mean Kane energy is 1 eV or more lies 0.82 eV higher. But absorption is strong just above that gap, so the transition across the least direct gap doesn't describe the edge.", "Some polarisation reaches 1 per μm at 4.07 eV, and at 4.19 eV all of them do, a spread of 0.12 eV. The first polarisation lies at 15° from c and the last at 31° from a, 86° apart.", "Up to 11 eV, the mean ε₂, smoothed by 0.1 eV, has 7 peaks, of which the lowest in energy and the most prominent are 5.2 at 4.3 eV, 4.4 at 5.0 eV, 4.2 at 5.9 eV and 2.1 at 7.6 eV.", "The remaining notes are on the crystal's structure and ground state.", "Its volume ends 7% smaller than in the measured structure from which it began. The calculation leaves out thermal and zero-point expansion."]}, "run_times": {"this_property": ["HSE06 single point with band energies (44 atoms, 18 k-points, bands at 8 k-points): 42 s on 16 vCPUs (Intel Xeon).", "r²SCAN+rVV10 single point with independent-particle optics (44 atoms, 48 k-points, 24-point k-mesh for the optics, 171 bands, k·p interpolation between the k-points): 32 s on 16 vCPUs (Intel Xeon).", "r²SCAN+rVV10 single point with independent-particle optics (44 atoms, 48 k-points, 1 k-point for the optics, 60 empty bands): 34 s on 16 vCPUs (Intel Xeon).", "Together these used 29 vCPU-minutes."]}}